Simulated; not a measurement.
{"formula": "CsKLi4Sb2", "space_group": "Pmm2", "property": "Mössbauer parameters", "of": {"nucleus": "121Sb"}, "method": {"name": "r²SCAN+rVV10", "program": "dft", "known_error": "In our tests its isomer shifts missed 16 measured ones by 0.5 mm/s on average, and its quadrupole couplings missed 83 measured ones of various elements, three of them Sb's, by 10% in the median."}, "notes": ["The parameters are for atoms at rest. Velocities are for the γ ray of 37.13 keV. The coupling is eQVzz, for the ground level's tabulated quadrupole moment Q of −543 mb (Stone, IAEA, INDC(NDS)-0833, 2021). A site's number counts its element's sites in the structure's order.", "The isomer shift is against InSb, from the density at the nucleus by a straight line that is fitted to the measured shifts of 16 sites. In our tests that line put InSb itself at +0.47 mm/s, and not at zero. How well it ranks similar crystals hasn't been tested.", "Spin–orbit coupling is left out, which can move the gradients at and beside Sb. In our tests it moved some heavy elements' by next to nothing, and Bi's in Bi₂Se₃ by over half.", "The remaining notes are on the crystal's structure and ground state.", "Without spin–orbit coupling, a narrow gap in r²SCAN+rVV10 of a compound of Sb, Te, Hg or Tl can be too wide as well as too narrow."], "values": {"sites": {"Sb1": {"isomer_shift_mm_per_s": 1.62, "quadrupole_coupling_mm_per_s": -4.8, "Vzz_1e21_V_per_m2": 11.0, "asymmetry": 0.19, "Vzz_axis": "along c"}, "Sb2": {"isomer_shift_mm_per_s": 1.69, "quadrupole_coupling_mm_per_s": 2.69, "Vzz_1e21_V_per_m2": -6.13, "asymmetry": 0.02, "Vzz_axis": "along a"}}, "mean_isomer_shift_mm_per_s": 1.66}, "structure": {"cell": {"a": 4.776, "b": 7.326, "c": 6.76}, "sites": [["Cs", "1a", 0, 0, 0], ["K", "1d", 0.5, 0.5, 0.2079], ["Li", "2g", 0, 0.1922, 0.5151], ["Li", "2h", 0.5, 0.3107, 0.6944], ["Sb", "1b", 0, 0.5, 0.7628], ["Sb", "1c", 0.5, 0, 0.4565]], "relaxed_in": "r²SCAN+rVV10", "starting_structure": "a calculated one from the Open Quantum Materials Database"}, "ground_state": {"method": "r²SCAN+rVV10", "program": "dft", "energy_above_hull_meV_per_atom": 12, "magnetic_order": "none"}, "notes_on_the_results": {"notes": ["By Löwdin's projections, Sb1's valence shell holds 1.65 s and 4.72 p electrons, of which the p orbital along the axis of Vzz holds 1.56 electrons, and the two across it 1.58 each on average; Sb2's valence shell holds 1.63 s and 4.66 p electrons, of which the p orbital along the axis of Vzz holds 1.57 electrons, and the two across it 1.55 each on average. These counts move charge from anions to cations, so they compare only between sites with like neighbours, and to about 0.03 electron. In our tests an imbalance of under 0.2 electron followed the gradient poorly. In a few test crystals an s electron was worth about −19 mm/s of shift, and a p electron +1."]}, "run_times": {"this_property": ["r²SCAN+rVV10 single point with electric field gradients (8 atoms, 160 k-points): 27 s on 4 vCPUs (Intel Xeon).", "r²SCAN+rVV10 single point (8 atoms, 160 k-points): 33 s on 4 vCPUs (Intel Xeon).", "Together these used 4.0 vCPU-minutes."]}}